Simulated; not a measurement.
{"formula": "Mg2Cu4Al3", "space_group": "Cmce", "property": "optical response and colour of a metal", "method": {"name": "r²SCAN", "program": "dft", "known_error": "In our tests on 21 metals, its reflectance near 633 nm missed the measured one by 4 percentage points in the median, but by 19 to 28 in copper, TiN and AuAl₂, and in an earlier test by 38 in VN."}, "notes": ["The spectrum is that of independent particles, without local fields or spin–orbit coupling. The free electrons' damping isn't calculated, but taken as 0.1 eV. The transitions between bands are smeared by 0.1 eV, and their lifetimes, which would smooth peaks and dips, are left out.", "A reflectance is a flat surface's at normal incidence, and the colour is that of its mirror reflection in daylight. They and ε are means over polarisations. The film is free-standing and has that mean ε, and the sunlight is AM1.5G. The sphere is far smaller than the wavelength, and a value for a range is a mean over photon energy. The dip is the lowest clear local minimum from 390 to 750 nm, and its place is only rough.", "r²SCAN puts the filled d bands of Cu too high, so any transitions from them begin too low, in a true metal by some tenths of an eV.", "The lowest plasmon is taken as the first energy at which ε₁ rises through zero with an ε₂ under 2, or under 5 if that zero is sharp. The strongest peak of energy loss can lie far higher. Over 8 eV ε₁ often grazes zero, so the plasmon can be many eV wide, and another zero could have counted. Its energy hasn't been tested against measurement."], "values": {"unscreened_plasma_energy_of_free_electrons_eV": 5.76, "least_unscreened_plasma_energy_over_polarisations_eV": 5.02, "polarisation_of_plasmon_and_onset": "along b", "lowest_plasmon_eV": 14.11, "interband_onset_eV": null, "reflectance_percent": {"450 nm": 66, "550 nm": 54, "633 nm": 69, "650 nm": 71}, "permittivity_at_633_nm": {"ε1": -11, "ε2": 13}, "dip_in_reflectance": {"wavelength_nm": 550, "reflectance_percent": 54}, "interband_ε2": {"0.5 eV": 108, "0.75 eV": 68, "1 eV": 38, "1.25 eV": 26, "1.5 eV": 22, "2 eV": 13, "3 eV": 13, "5 eV": 4.2}, "plasmonic_quality_−ε1/ε2_at_633_nm": 0.84, "colour_CIELAB": {"L*": 81, "a*": 8, "b*": -6, "C*": 10}, "sunlight_absorbed_by_an_opaque_piece_percent": 26, "daylight_through_a_10_nm_film_percent": 26, "width_of_hyperbolic_range_eV": 0.0, "absorption_of_a_small_sphere_in_water_um2_per_um3": {"400 to 700 nm": 14, "700 to 1350 nm": 3.0}, "mean_interband_ε2_from_800_to_2500_nm": 47}, "structure": {"cell": {"a": 5.272, "b": 15.38, "c": 6.673}, "sites": [["Mg", "8f", 0, 0.0903, 0.3925], ["Cu", "8e", 0.25, 0.4217, 0.25], ["Cu", "8f", 0, 0.1618, 0.0132], ["Al", "4a", 0, 0, 0], ["Al", "8e", 0.25, 0.2566, 0.25]], "relaxed_in": "r²SCAN", "starting_structure": "a calculated one from the Alexandria database"}, "ground_state": {"method": "r²SCAN", "program": "dft", "energy_above_hull_meV_per_atom": 70, "magnetic_order": "none"}, "notes_on_the_results": {"notes": ["The free electrons' plasma energy is 5.76 eV (5.4 along a, 6.7 along b and 5.0 along c). The plasmon is given for light polarised along b, where the crystal conducts best. With the transitions between bands, the lowest plasmon lies at 14.11 eV, where that polarisation's ε₁ rises through zero and ε₂, with the free electrons' part, is 0.62.", "Up to 8 eV, the mean ε₂ of the transitions between bands has a local peak of 21 at 2.5 eV. For light polarised along b, the ε₂ of the transitions between bands is already over 1 at 0.3 eV, the lowest energy that is looked at, so no onset is given. A clear window, in which it stays under 1 just above the plasmon, is looked for only where the plasmon lies under 5 eV.", "At 633 nm, by axis, ε is −9.4 + 14i along a, −14 + 9.2i along b and −10 + 16i along c. Depending on the polarisation, it reflects 64% along a, 76% along b and 65% along c, a contrast of 12 points.", "Between 0.5 and 5 eV, a small sphere of it in water absorbs with its most prominent peak at 2.16 eV, where its cross-section for each volume is 17 μm² per μm³ and ε is −5.7 + 10i for the polarisation that absorbs most. By 5 eV that cross-section has risen further, to 118. The sphere's plasmon needs ε₁ near −3.5 and a small ε₂."]}, "run_times": {"this_property": ["r²SCAN single point with independent-particle optics (18 atoms, 216 k-points, 108-point k-mesh for the optics, 190 bands, k·p interpolation between the k-points): 2.0 min on 16 vCPUs (Intel Xeon)."]}}